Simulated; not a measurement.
{"formula": "Sr2BiVO6", "space_group": "Cmc2_1", "property": "Raman spectrum", "method": {"name": "harmonic modes at Γ, from force constants, Born charges and Raman tensors by perturbation theory in r²SCAN, with Placzek's formula for a powder's areas at 532 nm and 300 K, off resonance", "program": "The DFT code, with our own scripts for the modes, their symmetries and their areas", "known_error": "In our tests on 40 insulators, half of 110 measured Raman lines were met within 1.4%, and nine in ten within 7%; the line of largest area was the one that is measured strongest in 8 of 10 crystals (whose spectra we took from memory), and no efficiency was set against a measured one."}, "notes": ["Strongest means of largest area. Widths aren't calculated, and a narrow line may stand taller.", "Only a few kinds of bond are examined in naming a mode's motion, so it may also stretch others.", "The vibrations are calculated without spin–orbit coupling, which can shift them with such heavy atoms.", "Stability away from Γ wasn't calculated.", "The remaining notes are on the crystal's structure and ground state.", "With spin–orbit coupling a gap in r²SCAN is usually too narrow, so it needn't be nearer the real one than the gap without."], "structure": {"cell": {"a": 9.411, "b": 12.299, "c": 5.716}, "sites": [["Sr", "8b", 0.1968, 0.1094, 0], ["Bi", "4a", 0, 0.4164, 0.0179], ["V", "4a", 0, 0.1846, 0.4513], ["O", "4a", 0, 0.0552, 0.336], ["O", "4a", 0, 0.1874, 0.7507], ["O", "8b", 0.1431, 0.4951, 0.7572], ["O", "8b", 0.1475, 0.2456, 0.3352]], "relaxed_in": "r²SCAN", "starting_structure": "a calculated one from the Open Quantum Materials Database"}, "values": {"lines_allowed_by_symmetry": 57, "strongest_line_cm-1": 845, "strongest_line_percent_of_area": 21, "strongest_line_efficiency_1e-9_per_cm_per_sr": 160, "total_efficiency_1e-9_per_cm_per_sr": 760, "lines": [{"frequency_cm-1": 66, "symmetry": "A2", "area_percent_of_strongest": "<1", "kinetic_energy_and_motion": "Bi 49%, Sr 36%"}, {"frequency_cm-1": 70, "symmetry": "A1", "area_percent_of_strongest": 5, "kinetic_energy_and_motion": "Bi 52%, O 20%, Sr 17%"}, {"frequency_cm-1": 83, "symmetry": "B1", "area_percent_of_strongest": "<1", "kinetic_energy_and_motion": "Sr 46%, Bi 25%, O 20%"}, {"frequency_cm-1": 83, "symmetry": "B2", "area_percent_of_strongest": 1, "kinetic_energy_and_motion": "Sr 46%, Bi 42%"}, {"frequency_cm-1": 90, "symmetry": "A2", "area_percent_of_strongest": 5, "kinetic_energy_and_motion": "Sr 51%, O 33%, Bi 16%"}, {"frequency_cm-1": 97, "symmetry": "B1", "area_percent_of_strongest": 3, "kinetic_energy_and_motion": "Sr 78%, O 20%"}, {"frequency_cm-1": 100, "symmetry": "B2", "area_percent_of_strongest": "<1", "kinetic_energy_and_motion": "O 34%, Sr 30%, V 24%; shifts VO₄ groups"}, {"frequency_cm-1": 114, "symmetry": "A2", "area_percent_of_strongest": "<1", "kinetic_energy_and_motion": "Sr 39%, Bi 31%, O 22%"}, {"frequency_cm-1": 118, "symmetry": "A1", "area_percent_of_strongest": 2, "kinetic_energy_and_motion": "Sr 67%, V 17%"}, {"frequency_cm-1": 125, "symmetry": "B1", "area_percent_of_strongest": 6, "kinetic_energy_and_motion": "Sr 45%, O 39%"}, {"frequency_cm-1": 129, "symmetry": "A1", "area_percent_of_strongest": 36, "kinetic_energy_and_motion": "Bi 45%, Sr 30%, O 20%"}, {"frequency_cm-1": 130, "symmetry": "A2", "area_percent_of_strongest": "<1", "kinetic_energy_and_motion": "O 58%, Sr 34%"}, {"frequency_cm-1": 132, "symmetry": "A1", "area_percent_of_strongest": 11, "kinetic_energy_and_motion": "O 46%, Sr 26%, Bi 23%"}, {"frequency_cm-1": 134, "symmetry": "B2", "area_percent_of_strongest": 14, "kinetic_energy_and_motion": "Sr 46%, Bi 24%, O 19%"}, {"frequency_cm-1": 136, "symmetry": "A2", "area_percent_of_strongest": 2, "kinetic_energy_and_motion": "Sr 79%, O 18%"}, {"frequency_cm-1": 149, "symmetry": "A1", "area_percent_of_strongest": 39, "kinetic_energy_and_motion": "O 46%, Sr 22%, V 22%"}, {"frequency_cm-1": 153, "symmetry": "B1", "area_percent_of_strongest": "<1", "kinetic_energy_and_motion": "O 70%; turns VO₄ groups"}, {"frequency_cm-1": 157, "symmetry": "B2", "area_percent_of_strongest": "<1", "kinetic_energy_and_motion": "Bi 41%, O 34%, V 20%"}, {"frequency_cm-1": 165, "symmetry": "A2", "area_percent_of_strongest": 2, "kinetic_energy_and_motion": "Sr 42%, O 35%, V 23%"}, {"frequency_cm-1": 178, "symmetry": "B2", "area_percent_of_strongest": 7, "kinetic_energy_and_motion": "Sr 69%, Bi 16%"}, {"frequency_cm-1": 184, "symmetry": "B1", "area_percent_of_strongest": 2, "kinetic_energy_and_motion": "Sr 60%, O 24%"}, {"frequency_cm-1": 188, "symmetry": "B2", "area_percent_of_strongest": 11, "kinetic_energy_and_motion": "Sr 52%, O 27%, Bi 18%"}, {"frequency_cm-1": 200, "symmetry": "A1", "area_percent_of_strongest": 33, "kinetic_energy_and_motion": "Sr 75%, Bi 22%"}, {"frequency_cm-1": 207, "symmetry": "A1", "area_percent_of_strongest": 3, "kinetic_energy_and_motion": "O 60%, V 20%, Sr 20%"}, {"frequency_cm-1": 223, "symmetry": "A2", "area_percent_of_strongest": "<1", "kinetic_energy_and_motion": "O 85%; turns VO₄ groups"}, {"frequency_cm-1": 226, "symmetry": "B2", "area_percent_of_strongest": "<1", "kinetic_energy_and_motion": "O 73%; turns VO₄ groups"}, {"frequency_cm-1": 231, "symmetry": "B1", "area_percent_of_strongest": 4, "kinetic_energy_and_motion": "O 85%; turns VO₄ groups"}, {"frequency_cm-1": 248, "symmetry": "B1", "area_percent_of_strongest": 3, "kinetic_energy_and_motion": "O 89%"}, {"frequency_cm-1": 252, "symmetry": "A1", "area_percent_of_strongest": 4, "kinetic_energy_and_motion": "O 93%; stretches Bi–O"}, {"frequency_cm-1": 283, "symmetry": "A2", "area_percent_of_strongest": 2, "kinetic_energy_and_motion": "O 93%"}, {"frequency_cm-1": 290, "symmetry": "A1", "area_percent_of_strongest": 1, "kinetic_energy_and_motion": "O 93%"}, {"frequency_cm-1": 311, "symmetry": "A1", "area_percent_of_strongest": 8, "kinetic_energy_and_motion": "O 97%; bends VO₄ groups"}, {"frequency_cm-1": 318, "symmetry": "B2", "area_percent_of_strongest": 48, "kinetic_energy_and_motion": "O 98%; bends VO₄ groups"}, {"frequency_cm-1": 342, "symmetry": "A2", "area_percent_of_strongest": "<1", "kinetic_energy_and_motion": "O 97%; stretches Bi–O"}, {"frequency_cm-1": 346, "symmetry": "A1", "area_percent_of_strongest": 14, "kinetic_energy_and_motion": "O 80%, V 20%; bends VO₄ groups"}, {"frequency_cm-1": 354, "symmetry": "B2", "area_percent_of_strongest": 2, "kinetic_energy_and_motion": "O 79%, V 19%; bends VO₄ groups"}, {"frequency_cm-1": 362, "symmetry": "A2", "area_percent_of_strongest": 4, "kinetic_energy_and_motion": "O 98%; bends VO₄ groups"}, {"frequency_cm-1": 363, "symmetry": "B1", "area_percent_of_strongest": 6, "kinetic_energy_and_motion": "O 87%"}, {"frequency_cm-1": 374, "symmetry": "B1", "area_percent_of_strongest": 17, "kinetic_energy_and_motion": "O 98%; bends VO₄ groups"}, {"frequency_cm-1": 389, "symmetry": "A2", "area_percent_of_strongest": 13, "kinetic_energy_and_motion": "O 87%; bends VO₄ groups"}, {"frequency_cm-1": 391, "symmetry": "B1", "area_percent_of_strongest": 3, "kinetic_energy_and_motion": "O 96%; stretches Bi–O"}, {"frequency_cm-1": 393, "symmetry": "B2", "area_percent_of_strongest": "<1", "kinetic_energy_and_motion": "O 91%"}, {"frequency_cm-1": 406, "symmetry": "A1", "area_percent_of_strongest": 6, "kinetic_energy_and_motion": "O 83%, V 17%; bends VO₄ groups"}, {"frequency_cm-1": 447, "symmetry": "A2", "area_percent_of_strongest": "<1", "kinetic_energy_and_motion": "O 99%; stretches Bi–O"}, {"frequency_cm-1": 447, "symmetry": "B2", "area_percent_of_strongest": "<1", "kinetic_energy_and_motion": "O 90%; bends VO₄ groups"}, {"frequency_cm-1": 458, "symmetry": "B2", "area_percent_of_strongest": "<1", "kinetic_energy_and_motion": "O 97%; stretches Bi–O"}, {"frequency_cm-1": 459, "symmetry": "B1", "area_percent_of_strongest": "<1", "kinetic_energy_and_motion": "O 90%"}, {"frequency_cm-1": 520, "symmetry": "A1", "area_percent_of_strongest": 34, "kinetic_energy_and_motion": "O 98%; stretches Bi–O"}, {"frequency_cm-1": 548, "symmetry": "B2", "area_percent_of_strongest": "<1", "kinetic_energy_and_motion": "O 96%; stretches Bi–O"}, {"frequency_cm-1": 782, "symmetry": "B2", "area_percent_of_strongest": "<1", "kinetic_energy_and_motion": "O 67%, V 33%; stretches V–O antisymmetrically"}, {"frequency_cm-1": 798, "symmetry": "B1", "area_percent_of_strongest": "<1", "kinetic_energy_and_motion": "O 65%, V 35%; stretches V–O antisymmetrically"}, {"frequency_cm-1": 804, "symmetry": "A1", "area_percent_of_strongest": 2, "kinetic_energy_and_motion": "O 62%, V 38%; stretches V–O antisymmetrically"}, {"frequency_cm-1": 817, "symmetry": "A1", "area_percent_of_strongest": 6, "kinetic_energy_and_motion": "O 68%, V 31%; stretches V–O antisymmetrically"}, {"frequency_cm-1": 826, "symmetry": "B2", "area_percent_of_strongest": 2, "kinetic_energy_and_motion": "O 69%, V 30%; stretches V–O antisymmetrically"}, {"frequency_cm-1": 843, "symmetry": "A2", "area_percent_of_strongest": 2, "kinetic_energy_and_motion": "O 67%, V 33%; stretches V–O antisymmetrically"}, {"frequency_cm-1": 845, "symmetry": "A1", "area_percent_of_strongest": 100, "kinetic_energy_and_motion": "O 99%; stretches V–O symmetrically"}, {"frequency_cm-1": 850, "symmetry": "B2", "area_percent_of_strongest": "<1", "kinetic_energy_and_motion": "O 94%; stretches V–O"}], "optical_modes_by_where_symmetry_allows_them": {"Raman": "13A2", "Raman and infrared": "16A1 + 12B1 + 16B2"}, "mean_electronic_permittivity": 3.64}, "ground_state": {"method": "r²SCAN", "program": "dft", "energy_above_hull_meV_per_atom": 0, "magnetic_order": "none"}, "notes_on_the_results": {"notes": ["In the vibration at 845 cm⁻¹, with the largest move of an atom taken as 0.1 Å, the first-order changes of length include +0.06 to +0.11 Å for V–O (1.71 to 1.72 Å long) and −0.07 to 0.00 Å for Sr–O (2.47 to 2.90 Å long, and changing most at 2.49).", "For the three strongest lines, the sites with at least 15% of the kinetic energy are: O4 (63%) and O2 (22%) in the A1 line at 845 cm⁻¹; O4 (58%), O1 (20%) and O2 (16%) in the B2 line at 318 cm⁻¹; Sr (22%), V (22%), O2 (21%) and O4 (17%) in the A1 line at 149 cm⁻¹. An element's sites are numbered in the structure's order.", "Polar modes are given at their transverse frequencies, with only the Raman area that is scattered within about 15 cm⁻¹ of those. Their longitudinal and oblique waves scatter at other frequencies, up to 875 cm⁻¹, and are left out of the lines, the total and the shares.", "The remaining notes are on the crystal's structure and ground state.", "Without spin–orbit coupling, a wide gap in r²SCAN of an oxide of Bi is typically within about 10% of the measured edge of absorption."]}, "run_times": {"this_property": ["r²SCAN DFPT Γ-point phonons, permittivity and Born charges with their ground state (20 atoms, 32 k-points, further k-points of its own for the field's response): 60 s on 16 vCPUs (AMD EPYC).", "r²SCAN DFPT Raman tensors and χ⁽²⁾ with their ground state (20 atoms, 12 k-points, 36-point k-mesh for the density and further k-points of its own for the field's response): 3.1 min on 16 vCPUs (AMD EPYC).", "Together these used 66 vCPU-minutes."]}}